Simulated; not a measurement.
{"formula": "SrNiF6", "space_group": "R-3m", "property": "Seebeck coefficient against doping and temperature", "of": {"carriers": "electrons"}, "method": {"name": "Boltzmann equation at a constant relaxation time, on r²SCAN+U's bands with spin–orbit coupling", "program": "The DFT code and BoltzTraP2 26.3.1", "known_error": "In our only tests with gaps over 1 eV in r²SCAN, on three oxides and TiCoSb, whose gaps reach 2.2 eV, it fell short of all 14 measured coefficients, typically by a third."}, "notes": ["BoltzTraP2 interpolated the bands from 187 k-points that symmetry leaves distinct, and misses further points near the edges by about 2 meV.", "Each mass is that of one parabolic band with as many electrons and the same conductivity or Seebeck coefficient.", "The values without an axis are for grains of all orientations side by side.", "While one sign of carrier conducts, the coefficient depends on how the relaxation time changes with energy, and not on its length. The second set of values has scattering in proportion to the density of states, which in doped crystals missed measurements by more, nearly always falling short, and sometimes had the wrong sign.", "Doping only moves the Fermi level in the static crystal's bands, which is crude at 10²¹ per cm³. Phonon drag and polarons are left out, and whether the crystal can be so doped or so heated isn't calculated.", "The remaining notes are on the crystal's structure and ground state.", "In a compound of low-spin Fe, Co or Ni without moments, the gap in r²SCAN+U can be too wide as well as too narrow."], "caution": "Some of these results are doubtful; see the notes after them.", "values": {"net_doping_per_cm3": [1e+18, 1e+19, 1e+20, 1e+21], "seebeck_coefficient_microvolt_per_K": {"300 K": [-837, -638, -440, -242], "600 K": [-876, -678, -479, -279], "900 K": [-892, -693, -495, -295]}, "seebeck_coefficient_with_scattering_by_density_of_states_microvolt_per_K": {"300 K": [-808, -610, -414, -234], "600 K": [-881, -683, -485, -287], "900 K": [-897, -699, -500, -300]}, "seebeck_coefficient_by_axis_microvolt_per_K": {"a": {"300 K": [-840, -642, -443, -246], "600 K": [-879, -681, -482, -282], "900 K": [-894, -695, -497, -296]}, "c": {"300 K": [-834, -636, -437, -239], "600 K": [-874, -675, -476, -277], "900 K": [-890, -691, -493, -293]}}, "conductivity_over_relaxation_time_1e18_per_ohm_m_s": {"300 K": [0.0082, 0.082, 0.81, 8.0], "600 K": [0.0071, 0.071, 0.71, 7.0], "900 K": [0.0061, 0.061, 0.61, 6.0]}, "conductivity_over_relaxation_time_by_axis_1e18_per_ohm_m_s": {"a": {"300 K": [0.0056, 0.056, 0.56, 5.5], "600 K": [0.005, 0.05, 0.5, 4.9], "900 K": [0.0044, 0.044, 0.44, 4.3]}, "c": {"300 K": [0.013, 0.13, 1.3, 13], "600 K": [0.011, 0.11, 1.1, 11], "900 K": [0.0096, 0.096, 0.96, 9.4]}}, "fermi_level_above_the_conduction_band_bottom_eV": {"300 K": [-0.19, -0.13, -0.07, 0.0], "600 K": [-0.42, -0.3, -0.18, -0.06], "900 K": [-0.67, -0.49, -0.31, -0.13]}, "conductivity_mass_in_electron_masses": {"300 K": [3.5, 3.5, 3.5, 3.5], "600 K": [4.0, 4.0, 4.0, 4.0], "900 K": [4.6, 4.6, 4.6, 4.7]}, "seebeck_mass_in_electron_masses": {"300 K": [14, 14, 14, 14], "600 K": [9.7, 9.7, 9.6, 9.3], "900 K": [7.3, 7.3, 7.2, 7.0]}, "highest_power_factor_over_relaxation_time_1e10_W_per_m_K2_s": {"300 K": 47, "600 K": 54, "900 K": 52}, "doping_at_that_power_factor_per_cm3": {"300 K": 1e+21, "600 K": 1e+21, "900 K": 1e+21}, "seebeck_coefficient_at_that_power_factor_microvolt_per_K": {"300 K": -242, "600 K": -279, "900 K": -295}, "gap_of_these_bands_eV": 2.27}, "structure": {"cell": {"a": 7.106, "c": 6.626}, "sites": [["Sr", "3a", 0, 0, 0], ["Ni", "3b", 0, 0, 0.5], ["F", "18h", 0.115, 0.885, 0.6615]], "relaxed_in": "r²SCAN+U (U = 2.4 eV on Ni)", "starting_structure": "a measured one from the Crystallography Open Database"}, "ground_state": {"method": "r²SCAN+U", "program": "dft", "energy_above_hull_meV_per_atom": 0, "magnetic_order": "none"}, "notes_on_the_results": {"notes": ["The bands have a gap of 2.27 eV, against a gap of 2.27 eV without spin–orbit coupling.", "Within 0.3 eV of their bottom, the conduction bands have minima at Γ (one valley, shared by 2 bands) and at the zone-boundary point k = (0, 1, 0.5) (one valley, 0.04 eV higher). Here k is in the reciprocal axes of the conventional cell. Valleys with a barrier of under 15 meV between them count as one.", "The highest power factor is sought among the dopings of 10¹⁷ to 10²¹ per cm³ that give the coefficient the carriers' own sign, and leave the Fermi level within 0.5 eV of the gap. At 300, 600 and 900 K it is still rising at one of those limits."]}, "run_times": {"this_property": ["r²SCAN+U+SOC single point with band energies, 2 runs (8 atoms, 100 k-points): 17 s (bands at 60 k-points) and 30 s (bands at 159 k-points) on 16 vCPUs (AMD EPYC).", "BoltzTraP2, band interpolation and Boltzmann transport (8 atoms, 11 bands, 187 irreducible k-points): 7 s on 4 vCPUs (AMD EPYC).", "BoltzTraP2, band interpolation and search for valleys (8 atoms, 11 bands, 187 irreducible k-points): 2 s on 4 vCPUs (AMD EPYC).", "Together these used 13 vCPU-minutes."]}}